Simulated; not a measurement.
{"formula": "CaCu3Cr2Sb2O12", "space_group": "Pn-3", "property": "magnetic ordering temperature, exchange couplings and magnons", "method": {"name": "r²SCAN linear response, with a classical Monte Carlo", "program": "The DFT code and UppASD 6.0.2"}, "notes": ["The spins are turned slightly, with all the electrons free to relax, and the energy is mapped on E = −Σ J e·e over pairs of unit vectors, so a positive J favours parallel spins.", "In a ferrimagnet the Curie–Weiss temperature describes only the susceptibility far above the transition, and says little about the transition itself.", "The magnons are from linear spin-wave theory without anisotropy.", "The response leaves out the U with which the crystal was relaxed.", "The Curie–Weiss temperature is much rougher than an ordering temperature, and can have the wrong sign where couplings compete.", "A coupling's neighbours are the number of such pairs that an atom of its first site has, on average.", "The values leave out spin–orbit coupling.", "The remaining notes are on the crystal's structure and ground state.", "In our tests on ten oxides and oxychlorides of divalent Cu, the gap in r²SCAN with a U missed measured ones by 0.4 eV on average, and was from 1.0 too narrow to 0.4 too wide.", "r²SCAN+U can choose the wrong magnetic order, or give one to a crystal that really has none."], "values": {"curie_temperature_K": 128, "mean_field_temperature_K": 180, "curie_weiss_temperature_K": -97, "model_keeps_the_order": true, "magnon_bandwidth_meV": 82, "spin_wave_stiffness_meV_Å2": 328, "exchange_stiffness_pJ_per_m": 1.9, "mean_spins_with_what_they_induce_μB": {"Cu": 0.93, "Cr": 2.89}, "chief_couplings": [{"pair": "Cu–Cr", "distance_Å": 3.23, "neighbours": 4, "spins": "opposed", "J_meV": -8.4}, {"pair": "Cu–Cr", "distance_Å": 6.19, "neighbours": 4, "spins": "opposed", "J_meV": -0.34}, {"pair": "Cu–Cr", "distance_Å": 6.19, "neighbours": 8, "spins": "opposed", "J_meV": -0.02}, {"pair": "Cu–Cu", "distance_Å": 3.73, "neighbours": 4, "spins": "parallel", "J_meV": 0.04}, {"pair": "Cr–Cr", "distance_Å": 5.28, "neighbours": 12, "spins": "parallel", "J_meV": 0.38}]}, "structure": {"origin_choice": 2, "cell": {"a": 7.462}, "sites": [["Ca", "2a", 0.25, 0.25, 0.25], ["Cu", "6d", 0.25, 0.75, 0.75], ["Cr", "4b", 0, 0, 0], ["Sb", "4c", 0.5, 0.5, 0.5], ["O", "24h", 0.054, 0.5731, 0.7504]], "relaxed_in": "r²SCAN+U (U = 3 eV on Cu and 1 eV on Cr)", "starting_structure": "a calculated one from the Open Quantum Materials Database"}, "ground_state": {"method": "r²SCAN+U", "program": "dft", "energy_above_hull_meV_per_atom": 0, "magnetic_order": "ferrimagnetic"}, "notes_on_the_results": {"notes": ["In this calculation it is an insulator.", "All of one atom's couplings add up to: Cu +37.2, Cr +57.6 meV. In such a sum each counts as positive where it favours this order. The model fades them out between 7 and 14 Å, and each sum is of the faded ones, though the chief couplings are given whole. In the model, parallel spins lie 42 meV per spin above this order, with the structure held.", "In the model this order is stable against every small turn, so no spiral, canting or other order lies lower.", "The response is on a k-mesh of 54 points, with a smearing of 0.05 eV.", "With the same couplings, quantum spins that all had one S would have mean-field and Curie–Weiss temperatures (S + 1)/S times as large as these classical ones. But the model's moments differ in size, and if the real spins do too, no such factor holds.", "For Cr, Mn, Fe and Ni, r²SCAN's couplings are usually too strong (judging by Alaei et al., arXiv:2504.15764). Classical spins order too low, which partly hides that in the temperature.", "On Cu, r²SCAN's magnons are probably too high, as Sr₂CuO₂Cl₂'s are by nearly half."]}, "run_times": {"this_property": ["r²SCAN single point (40 atoms, 54 k-points, spin-polarised, light settings): 18 s on 16 vCPUs (AMD EPYC).", "r²SCAN single point with exchange couplings (40 atoms, 54 k-points, spin-polarised): 3.6 min on 16 vCPUs (Intel Xeon).", "UppASD, classical Heisenberg Monte Carlo temperature scan with the model's ground state and spin waves (10 spins and 1,450 couplings per cell, supercells of some thousands of spins): 3.1 min on 2 vCPUs (AMD EPYC).", "Together these used 69 vCPU-minutes."]}}